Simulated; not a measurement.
{"formula": "CoVAsO6", "space_group": "P-31c", "property": "dielectric response", "method": {"name": "r²SCAN+U (U = 2.3 eV on Co and 1 eV on V) finite displacements for the vibrations and the Born charges, by forces and Berry phases, and HSE06 perturbation theory for the electronic permittivity, at 0 K, in its magnetic order", "program": "dft", "known_error": "In our tests of this method on magnetic insulators in which HSE06 gave a value, most of them with a U, the electronic permittivity was typically 5% from the measured one (12 crystals, whose mean errors reached 10%), and the static one typically 7% (15, many measured at room temperature, whose mean errors reached 21%)."}, "notes": ["Perturbation theory here doesn't take r²SCAN with spin, so the electronic permittivity is HSE06's, on the same structure.", "The indices and the reflectance, at normal incidence, hold well below the gap and above the vibrations, and the polarisability is by Clausius and Mossotti's relation. A single permittivity is a mean over directions, and the single index and the reflectance follow from the mean electronic permittivity. The principal indices are listed lowest first, and the birefringence is their spread.", "Tensors have x along a and y in the plane of a and b, and a Born tensor is that of the atom at its site's listed position, with a row for each direction of the field.", "The listed frequencies are harmonic, at Γ and transverse, with each degenerate set given once, and a negative one is imaginary. Stability away from Γ wasn't calculated.", "The remaining notes are on the crystal's structure and ground state.", "In our tests on oxides, the gap in r²SCAN with a U missed measured ones by 0.5 eV on average, and was about as often too wide as too narrow.", "r²SCAN+U can choose the wrong magnetic order, or give one to a crystal that really has none."], "caution": "Some of these results are doubtful; see the notes after them.", "values": {"static_permittivity": null, "electronic_permittivity": 5.69, "ionic_permittivity": null, "refractive_index": 2.39, "principal_refractive_indices": [2.119, 2.509, 2.509], "birefringence": 0.39, "reflectance_below_the_gap": 0.168, "electronic_polarisability_Å3_per_formula_unit": 13.1, "static_permittivity_tensor": null, "electronic_permittivity_tensor": [[6.3, 0, 0], [0, 6.3, 0], [0, 0, 4.49]], "born_charges_e": [{"site": "Co", "mean": 2.58, "tensor": [[2.32, 0.45, 0], [-0.45, 2.32, 0], [0, 0, 3.12]]}, {"site": "V", "mean": 6.72, "tensor": [[7.77, 0, 0], [0, 7.77, 0], [0, 0, 4.61]]}, {"site": "As", "mean": 4.68, "tensor": [[6.06, 0, 0], [0, 6.06, 0], [0, 0, 1.92]]}, {"site": "O", "mean": -2.33, "tensor": [[-3.54, -0.55, 0.71], [-0.35, -1.84, -0.22], [0.8, -0.34, -1.61]]}], "infrared_active_frequencies_cm-1": [-82, 158, 186, 205, 263, 308, 320, 395, 488, 526, 563, 580, 591, 690], "permittivity_that_each_adds": null, "other_optical_frequencies_cm-1": [62, 96, 170, 210, 298, 316, 344, 390, 398, 425, 509, 512, 549, 561, 673, 679, 683, 724, 726, 731], "highest_polar_longitudinal_frequency_cm-1": 771}, "structure": {"cell": {"a": 4.847, "c": 8.873}, "sites": [["Co", "2b", 0, 0, 0], ["V", "2c", "1/3", "2/3", 0.25], ["As", "2d", "2/3", "1/3", 0.25], ["O", "12i", 0.0071, 0.3657, 0.6365]], "relaxed_in": "r²SCAN+U (U = 2.3 eV on Co and 1 eV on V)", "starting_structure": "a calculated one from the Alexandria database"}, "ground_state": {"method": "r²SCAN+U", "program": "dft", "energy_above_hull_meV_per_atom": 72, "magnetic_order": "antiferromagnetic"}, "notes_on_the_results": {"notes": ["The static permittivity is too unsure to count as a result. A vibration at Γ is imaginary, at 82i cm⁻¹, so in r²SCAN+U the crystal would distort, unless zero-point motion or heat holds it. The ions' response holds only at a minimum. Moving the atoms along the vibration at 82i cm⁻¹ would lower the space group to P31c. From the electrons and the real vibrations alone, the static permittivity would be 31.8 in the plane of a and b and 9.48 along c, with a mean of 24.3. That leaves out a polar vibration that came out imaginary or at zero, so a real crystal's value may be far higher for a field along that vibration's dipole.", "The lowest optical vibration's kinetic energy is 45% As and 43% V, and the highest one's 68% O, 19% V and 13% As.", "Where the gap without exact exchange is narrow or closed, as it is here, HSE06's electronic permittivity can be far off.", "The structure's symmetry forbids piezoelectricity.", "For comparison, the crystal was relaxed again and calculated wholly in PBEsol, with a U of 3.32 eV on Co and 2.4 eV on V. Its volume there is 0.6% smaller. Its gap on the k-mesh is then 1.26 eV. That gives a mean electronic permittivity of 7.48 and no firm static one, with the lowest vibration at 64i cm⁻¹. That relaxation, and any run in PBEsol with phonons or Berry phases, count in this record's times, but not in its values."]}, "run_times": {"this_property": ["r²SCAN+U finite-difference Γ-point phonons with their ground state (18 atoms, 108 k-points, spin-polarised): 12 min on 16 vCPUs (Intel Xeon).", "r²SCAN+U single point with Berry-phase polarisation, 10 runs (18 atoms, 144 k-points, spin-polarised): 7 s to 1.9 min each on 16 vCPUs (Intel Xeon), summing to 8.0 min.", "HSE06 single point (18 atoms, 32 k-points, spin-polarised): 82 s on 16 vCPUs (Intel Xeon).", "HSE06 DFPT permittivity and Born charges with their ground state (18 atoms, 32 k-points, further k-points of its own for the field's response, spin-polarised): 4.6 min on 32 vCPUs (Intel Xeon).", "PBEsol+U single point, 4 runs (18 atoms, spin-polarised): from 10 s (48 k-points, light settings) to 20 s (75 k-points) on 4 vCPUs (Intel Xeon), summing to 60 s.", "PBEsol+U single point (18 atoms, 320 k-points, spin-polarised): 13 s on 16 vCPUs (Intel Xeon).", "PBEsol+U search for the lowest filling of the orbitals, 2 runs (18 atoms, 18 k-points, spin-polarised, light settings): 13 to 69 s each on 4 vCPUs (Intel Xeon).", "PBEsol+U relaxation (18 atoms, 75 k-points, spin-polarised, 5 steps): 11 s on 16 vCPUs (Intel Xeon).", "PBEsol+U single point with band energies, 2 runs (18 atoms, 320 k-points, spin-polarised): 28 s (bands at 100 k-points) and 46 s (bands at 35 k-points) on 16 vCPUs (Intel Xeon).", "PBEsol+U DFPT Γ-point phonons, permittivity and Born charges with their ground state (18 atoms, 196 k-points, further k-points of its own for the field's response, spin-polarised): 4.5 min on 16 vCPUs (Intel Xeon).", "Together these used 9.9 vCPU-hours."]}}